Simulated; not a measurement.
{"formula": "CuInO2", "space_group": "R-3m", "property": "the optical frequencies, with the atoms that move in each", "method": {"name": "lattice dynamics at Γ, starting from the crystal as relaxed in PBE+D3", "program": "our DFT code", "run_in": "PBE+D3", "as_run": ["Our DFT code calculated the vibrations at Γ by perturbation theory in PBE+D3, for the relaxed crystal."], "in_general": "The harmonic frequencies at the zone centre of the primitive cell are calculated in the ground state's own method and magnetic order, for a metal or an insulator. They leave out the longitudinal shift, anharmonicity and the rest of the zone, so they can't show that a crystal is stable. Against 15 or more crystals' measurements, r²SCAN's and HSE06's highest frequency was typically 2 or 3% off, more if soft. Our DFT code gives the force constants, or VASP the forces on displaced atoms, from which our own scripts take them. The scripts impose the crystal's symmetry and the acoustic sum rule, and find the modes."}, "notes": ["Our DFT code calculated the vibrations at Γ by perturbation theory in PBE+D3, for the relaxed crystal."], "values": {"lowest_optical_vibration_at_Γ_in_cm⁻¹": 122, "highest_vibration_at_Γ_without_the_longitudinal_shift_in_cm⁻¹": 644}, "structure": {"cell": {"a": 3.323, "c": 17.437}, "sites": [["Cu", "3a", 0, 0, 0], ["In", "3b", 0, 0, 0.5], ["O", "6c", 0, 0, 0.1054]], "relaxed_in": "PBE+D3", "starting_structure": "a measured one from the Crystallography Open Database"}, "notes_on_the_results": {"notes": ["Optical vibrations at Γ in cm⁻¹, each with the element that has the largest share of its kinetic energy: 122 (×2, 68% Cu), 264 (47% Cu), 332 (×2, 100% O), 364 (×2, 83% O), 600 (76% O), 644 (100% O). In a polar crystal these are the transverse frequencies.", "Each element's frequency in cm⁻¹, if one of its atoms moved in every primitive cell, all in step, with the other atoms held, as a root mean square over sites and directions: Cu 215, In 167 and O 436. That leaves out the forces between an atom and its own copies, the nearest 3.3 Å away, so an atom that moved alone could be far faster. The root mean square of all the frequencies at Γ, with the three acoustic ones as zero, is 337 cm⁻¹."]}, "run_times": {"this_calculation": ["Our DFT code, PBE+D3 DFPT Γ-point phonons with their ground state (4 atoms, 864 k-points): 10 s on 16 vCPUs (AMD EPYC)."]}}